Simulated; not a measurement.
{"material": "amorphous SiO₂/largely crystalline HfO₂ with an oxide layer of 75% Ti and 25% Mg", "family": "dipole layers between amorphous silica and largely crystalline hafnia", "design": {"dopant": "Mg", "codopant": "Ti", "share": 75}, "added_cations_1e14_per_cm2": {"Mg": 1.81, "Ti": 5.44}, "method": "Learned potentials made this structure. NEP89 quenched the two films, and PET-MAD relaxed them, and then, with every mass set to 25 u, melted the middle of the stack at 5000 K, held it at 3200 K for 4.5 ps, cooled it to 1400 K in 9 ps and then to 100 K, and relaxed it. r²SCAN at 500 eV (PAW, Γ point, dipole correction) then relaxed it for up to 12 steps, towards 0.12 eV/Å. Atoms tagged 0 stayed where the potentials put them, and those tagged 2 moved as one body. The undoped stacks' and crystalline oxides' values were calculated beforehand in the DFT code, with the same PAW files. A threshold shift is the vacuum step of a blank, which is the same stack with a layer of HfO₂, less this stack's.", "check_against_measurements": "This method missed its check: for six elements, differences between mean shifts were 0.32 V off, where 0.25 was allowed and predicting no change gives 0.44. That supports a large change's direction, and not its size. The other quantities are unchecked. Measured with Ti alone, in other stacks: about +0.25 V for 1 nm of its oxide (Maeng et al., Applied Physics Letters 96, 082905, 2010).", "limits": "There is no silicon channel, gate metal or fixed charge, and the layer was put at the interface by hand. The potentials have no explicit long-range electrostatics. PET-MAD's energies favour large dipoles more than r²SCAN's do, so it probably exaggerates differences between layers. The slab's free faces can set its gap. The melt's height is fixed by an assumed volume for each oxide, which the added thickness mostly repeats.", "note": "This is one small glass. Its step scatters from glass to glass by 0.6 to 1.2 V, depending on the layer, so only the mean of many is a prediction. A state's shares are as the DFT code divides it among the atoms, and another division would give other shares.", "zero_of_the_shifts": "The blank only adds HfO₂ to HfO₂, which should shift nothing, yet its vacuum step lies 0.26 ± 0.05 V from that of the stack with no layer, for an unknown cause. So the zero of these shifts is unsure by about that much, and those from the blank were mostly more negative than the measured ones. This layer's mean shift is negative from the blank and positive from the stack with no layer, so the calculation doesn't show which way it moves a threshold.", "threshold_shift_of_all_cells_V": {"mean": -0.209, "standard_error": 0.064, "cells": 125, "mean_from_the_stack_with_no_layer": 0.057}, "r2SCAN": {"vacuum_step_hafnia_less_silica_eV": -0.999, "slab_gap_eV": 3.473, "highest_filled_state_shares": {"Si": 0.0, "O": 0.94, "Hf": 0.04, "Ti": 0.01, "Mg": 0.01}, "lowest_empty_state_shares": {"Si": 0.01, "O": 0.2, "Hf": 0.01, "Ti": 0.77, "Mg": 0.0}, "threshold_shift_V": -0.405, "largest_force_left_eV_per_angstrom": 0.096, "dopants": {"Mg": {"effective_coordination_number": 5.3, "oxygen_bond_angstrom": 2.083, "share_of_its_oxygens_on_Si": 0.27, "share_of_its_oxygens_on_Hf": 0.55}, "Ti": {"effective_coordination_number": 4.27, "oxygen_bond_angstrom": 1.851, "share_of_its_oxygens_on_Si": 0.5, "share_of_its_oxygens_on_Hf": 0.36}}, "Si_O_Si_bridges": 42, "oxygens_on_one_Si": 12, "O_O_bonds": 0}, "structure_from_the_learned_potentials": {"cell_angstrom": [10.5, 10.5, 28.0], "elements": "Si O Si O O Si Si O Si O O O O Si O Si O O O O Si O Si O O Si Si Si O O O O Si O O Si O O O Si O O O Si O Si O O O O O O O Si Si O O O O O O O Si Si Si O Si O O Si O O O Hf O O O Hf Hf O Hf O O O O O O O O O O Hf O O O Hf O O O Hf O O O O O Hf O O O Hf O Hf O Hf Hf O Hf O O O O O Hf Hf O Hf Hf O O O Hf O Hf Hf O O Hf O O O Hf O Hf Hf Ti O Ti O O O O Ti O O O Mg Ti Ti Ti O O O O Mg O O", "tags": "0000110001101111111110100001111010101101010011010100110011100000000011001221112122121221222111111121221122212212212212111222111122122112212221111111111111111111111111", "positions_angstrom": [[4.75, 7.036, 8.353], [2.42, 5.132, 5.607], [0.911, 1.338, 5.872], [9.968, 1.146, 5.103], [8.329, 0.779, 11.957], [7.443, 5.776, 9.027], [4.015, 5.354, 5.985], [6.361, 6.863, 8.563], [9.177, 10.267, 5.536], [10.342, 8.235, 9.634], [4.966, 0.982, 12.034], [8.077, 5.046, 7.706], [0.577, 2.904, 11.679], [4.017, 0.784, 10.706], [6.047, 3.725, 12.349], [9.04, 7.956, 10.564], [2.416, 4.206, 10.275], [8.535, 6.579, 9.889], [4.525, 1.003, 9.2], [2.207, 8.776, 8.997], [1.41, 4.669, 9.078], [4.184, 5.686, 7.593], [3.057, 8.352, 10.289], [8.884, 2.545, 7.818], [4.571, 6.675, 5.196], [6.017, 2.934, 5.96], [1.333, 4.062, 6.2], [7.85, 0.405, 13.484], [10.452, 5.445, 11.956], [7.687, 5.755, 12.747], [3.863, 9.652, 10.904], [9.097, 10.41, 7.176], [10.079, 4.086, 11.185], [2.568, 8.235, 5.216], [2.708, 1.656, 10.953], [8.727, 3.839, 6.844], [8.033, 9.232, 10.301], [7.019, 1.038, 9.518], [7.56, 3.459, 5.755], [7.259, 4.589, 11.693], [10.188, 4.301, 6.207], [6.787, 1.545, 14.008], [1.618, 2.688, 5.366], [0.97, 7.788, 8.568], [1.423, 6.253, 8.751], [8.224, 0.345, 10.384], [4.386, 8.223, 7.292], [9.106, 7.824, 12.188], [6.209, 0.022, 7.212], [9.605, 0.787, 9.626], [0.701, 8.116, 7.034], [10.209, 9.089, 5.015], [10.409, 4.279, 9.586], [2.154, 3.099, 11.446], [6.171, 10.5, 5.581], [0.667, 1.459, 7.472], [6.728, 4.86, 10.168], [2.889, 3.543, 12.813], [4.16, 7.279, 9.821], [5.818, 1.536, 5.12], [7.659, 10.104, 5.006], [1.819, 3.884, 7.722], [4.148, 8.184, 5.67], [5.887, 1.155, 8.321], [1.2, 8.951, 5.73], [4.926, 4.071, 5.567], [9.696, 1.158, 8.062], [5.078, 9.391, 5.08], [8.563, 3.638, 11.461], [3.312, 4.128, 14.287], [1.77, 10.483, 5.742], [5.759, 2.565, 7.53], [6.936, 7.692, 19.364], [4.311, 2.471, 22.57], [0.311, 9.475, 20.982], [6.462, 4.174, 19.252], [8.864, 0.375, 14.756], [5.962, 9.445, 18.796], [6.977, 7.721, 21.467], [3.651, 8.695, 13.712], [4.314, 5.97, 22.569], [3.168, 0.722, 22.992], [9.389, 0.804, 18.774], [5.61, 7.72, 22.939], [9.54, 7.964, 18.246], [0.313, 5.973, 20.981], [5.562, 9.474, 20.983], [5.648, 7.484, 12.735], [0.358, 4.221, 22.936], [8.087, 2.471, 21.178], [8.089, 5.972, 21.176], [2.546, 4.26, 17.604], [7.334, 9.498, 17.215], [10.286, 10.256, 16.748], [2.399, 0.648, 15.679], [5.679, 6.114, 18.873], [9.402, 2.754, 16.776], [1.488, 0.844, 19.273], [8.418, 4.222, 22.989], [10.405, 6.073, 18.751], [5.559, 2.473, 20.983], [3.169, 7.722, 22.991], [2.078, 9.405, 17.701], [4.524, 7.98, 18.74], [0.308, 2.47, 20.979], [9.563, 2.47, 22.566], [3.167, 4.222, 22.994], [0.955, 9.778, 13.368], [5.609, 4.22, 22.939], [9.566, 9.47, 22.57], [6.787, 0.698, 19.426], [9.562, 5.97, 22.567], [0.361, 0.722, 22.939], [2.826, 7.522, 17.796], [1.726, 4.222, 21.466], [2.839, 9.472, 21.179], [2.748, 0.901, 17.576], [5.562, 5.971, 20.982], [0.38, 2.217, 14.424], [1.356, 7.685, 19.374], [1.505, 4.173, 19.327], [8.42, 0.723, 22.994], [4.313, 9.472, 22.568], [6.976, 0.722, 21.468], [3.87, 2.751, 17.957], [0.28, 9.535, 18.713], [8.1, 7.347, 16.672], [6.759, 5.938, 17.244], [2.836, 2.472, 21.181], [2.84, 5.97, 21.179], [5.67, 2.278, 18.769], [5.609, 0.723, 22.941], [1.726, 0.721, 21.464], [0.591, 0.335, 14.968], [3.885, 5.599, 18.186], [8.088, 9.472, 21.186], [1.728, 7.722, 21.465], [4.599, 0.348, 18.169], [8.419, 7.719, 22.993], [0.36, 7.723, 22.938], [6.975, 4.222, 21.465], [9.41, 4.225, 19.104], [8.405, 0.78, 16.972], [10.479, 2.562, 18.886], [7.314, 7.562, 13.407], [8.818, 7.359, 14.768], [0.202, 3.489, 15.579], [6.394, 7.442, 15.124], [4.001, 5.564, 14.12], [2.176, 4.16, 15.461], [1.412, 6.004, 17.398], [1.934, 8.308, 13.185], [7.005, 9.534, 13.31], [4.455, 3.022, 14.693], [9.234, 5.757, 17.11], [5.138, 9.406, 12.561], [5.414, 2.382, 13.292], [9.935, 6.264, 13.534], [4.631, 7.226, 14.544], [6.984, 2.274, 17.297], [2.131, 7.782, 11.453], [9.932, 4.776, 14.59], [1.3, 2.594, 17.284], [7.997, 4.197, 17.611], [1.029, 7.004, 14.009], [3.685, 7.514, 16.034]]}, "structure_after_r2SCAN": {"cell_angstrom": [10.5, 10.5, 28.0], "elements": "Si O Si O O Si Si O Si O O O O Si O Si O O O O Si O Si O O Si Si Si O O O O Si O O Si O O O Si O O O Si O Si O O O O O O O Si Si O O O O O O O Si Si Si O Si O O Si O O O Hf O O O Hf Hf O Hf O O O O O O O O O O Hf O O O Hf O O O Hf O O O O O Hf O O O Hf O Hf O Hf Hf O Hf O O O O O Hf Hf O Hf Hf O O O Hf O Hf Hf O O Hf O O O Hf O Hf Hf Ti O Ti O O O O Ti O O O Mg Ti Ti Ti O O O O Mg O O", "tags": "0000110001101111111110100001111010101101010011010100110011100000000011001221112122121221222111111121221122212212212212111222111122122112212221111111111111111111111111", "positions_angstrom": [[4.75, 7.036, 8.353], [2.42, 5.132, 5.607], [0.911, 1.338, 5.872], [9.968, 1.146, 5.103], [8.347, 0.73, 11.906], [7.443, 5.777, 9.007], [4.015, 5.354, 5.985], [6.361, 6.863, 8.563], [9.177, 10.267, 5.536], [10.354, 8.268, 9.626], [4.953, 0.905, 11.944], [8.077, 5.046, 7.706], [0.558, 2.831, 11.583], [3.978, 0.696, 10.643], [6.044, 3.638, 12.268], [9.034, 7.953, 10.51], [2.405, 4.168, 10.243], [8.559, 6.578, 9.823], [4.519, 0.916, 9.152], [2.224, 8.748, 8.976], [1.397, 4.662, 9.065], [4.184, 5.686, 7.593], [3.033, 8.27, 10.27], [8.884, 2.545, 7.818], [4.571, 6.675, 5.196], [6.017, 2.934, 5.96], [1.333, 4.062, 6.2], [7.826, 0.308, 13.387], [10.43, 5.386, 11.834], [7.724, 5.644, 12.676], [3.811, 9.576, 10.879], [9.097, 10.41, 7.176], [10.061, 4.012, 11.096], [2.568, 8.235, 5.216], [2.648, 1.548, 10.818], [8.727, 3.839, 6.844], [8.016, 9.216, 10.23], [7.016, 1.052, 9.51], [7.56, 3.459, 5.755], [7.264, 4.495, 11.626], [10.188, 4.301, 6.207], [6.803, 1.461, 13.941], [1.618, 2.688, 5.366], [0.97, 7.788, 8.568], [1.402, 6.248, 8.757], [8.223, 0.324, 10.337], [4.386, 8.223, 7.292], [9.079, 7.782, 12.126], [6.209, 0.022, 7.212], [9.611, 0.776, 9.617], [0.701, 8.116, 7.034], [10.209, 9.089, 5.015], [10.394, 4.228, 9.506], [2.132, 2.991, 11.337], [6.171, 10.5, 5.581], [0.667, 1.459, 7.472], [6.734, 4.841, 10.125], [2.934, 3.33, 12.691], [4.168, 7.233, 9.821], [5.818, 1.536, 5.12], [7.659, 10.104, 5.006], [1.819, 3.884, 7.722], [4.148, 8.184, 5.67], [5.887, 1.155, 8.321], [1.2, 8.951, 5.73], [4.926, 4.071, 5.567], [9.696, 1.158, 8.062], [5.078, 9.391, 5.08], [8.552, 3.538, 11.362], [3.326, 3.985, 14.129], [1.77, 10.483, 5.742], [5.759, 2.565, 7.53], [6.942, 7.412, 19.071], [4.305, 2.198, 22.301], [0.305, 9.202, 20.713], [6.465, 3.902, 18.987], [8.862, 0.195, 14.621], [5.938, 9.173, 18.545], [6.971, 7.448, 21.198], [3.678, 8.537, 13.559], [4.308, 5.696, 22.3], [3.162, 0.448, 22.723], [9.402, 0.53, 18.549], [5.604, 7.446, 22.671], [9.547, 7.692, 18.047], [0.307, 5.7, 20.713], [5.555, 9.2, 20.715], [5.699, 7.379, 12.546], [0.352, 3.948, 22.668], [8.081, 2.198, 20.91], [8.083, 5.698, 20.908], [2.554, 3.982, 17.367], [7.34, 9.228, 16.993], [10.298, 9.978, 16.529], [2.413, 0.391, 15.425], [5.673, 5.833, 18.605], [9.406, 2.466, 16.538], [1.505, 0.58, 19.012], [8.411, 3.948, 22.721], [10.416, 5.79, 18.508], [5.552, 2.199, 20.714], [3.163, 7.449, 22.722], [2.093, 9.135, 17.456], [4.509, 7.695, 18.523], [0.302, 2.197, 20.71], [9.557, 2.197, 22.298], [3.161, 3.949, 22.726], [0.941, 9.546, 13.194], [5.603, 3.947, 22.67], [9.559, 9.197, 22.301], [6.785, 0.422, 19.152], [9.556, 5.697, 22.298], [0.355, 0.449, 22.67], [2.824, 7.242, 17.558], [1.72, 3.948, 21.197], [2.833, 9.199, 20.911], [2.766, 0.623, 17.326], [5.555, 5.698, 20.713], [0.395, 1.993, 14.188], [1.365, 7.41, 19.117], [1.498, 3.904, 19.069], [8.413, 0.45, 22.725], [4.307, 9.198, 22.3], [6.97, 0.448, 21.2], [3.854, 2.468, 17.745], [0.298, 9.264, 18.464], [8.079, 7.11, 16.527], [6.727, 5.667, 16.964], [2.83, 2.199, 20.912], [2.834, 5.697, 20.911], [5.667, 2.007, 18.51], [5.603, 0.45, 22.672], [1.72, 0.447, 21.196], [0.586, 0.118, 14.778], [3.897, 5.33, 17.882], [8.082, 9.198, 20.917], [1.722, 7.448, 21.197], [4.622, 0.075, 17.865], [8.413, 7.445, 22.724], [0.354, 7.449, 22.669], [6.969, 3.948, 21.197], [9.407, 3.933, 18.848], [8.387, 0.511, 16.777], [10.485, 2.288, 18.633], [7.345, 7.478, 13.259], [8.832, 7.198, 14.645], [0.189, 3.23, 15.37], [6.405, 7.306, 14.953], [3.979, 5.425, 13.883], [2.155, 3.969, 15.247], [1.411, 5.725, 17.156], [1.949, 8.092, 13.116], [6.966, 9.456, 13.202], [4.496, 2.94, 14.612], [9.218, 5.5, 16.9], [5.135, 9.307, 12.456], [5.426, 2.28, 13.205], [9.928, 6.092, 13.475], [4.666, 7.058, 14.347], [6.982, 2.015, 17.046], [2.102, 7.605, 11.372], [9.904, 4.546, 14.406], [1.296, 2.329, 17.01], [7.984, 3.932, 17.351], [1.04, 6.798, 13.961], [3.693, 7.33, 15.806]]}, "run_times": ["melt and quench of 2 cells with the learned potential PET-MAD, 64 runs (166 atoms): 2,293 to 5,733 s each on 4 vCPUs (AMD EPYC, Intel Xeon).", "r²SCAN relaxation, 127 runs (166 atoms): 90 to 1,188 s each on 16 vCPUs (AMD EPYC, Intel Xeon).", "HSE06 single point, 4 runs (166 atoms): 429 to 590 s each on 16 vCPUs (AMD EPYC)."]}